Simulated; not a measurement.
{"formula": "Rh3Zn2Si2", "space_group": "R-3m", "property": "orbital make-up of the electronic states", "method": {"name": "r²SCAN, with Löwdin's projections of the states", "program": "our DFT code", "known_error": "In our tests on 61 crystals, our DFT code and VASP agreed within 0.05 eV on a centre and 1 point on a share nine times in ten, but another choice of orbitals often changes a share by 10 to 60% of itself, and typically moves a centre by 0.1 eV, or by 0.3 for an early metal's d and 0.7 for a metal's p."}, "notes": ["Our DFT code projects the states on free atoms' orbitals, made orthogonal by Löwdin's method, and our own script averages over energy, so counts and shares are approximate.", "A shell's centre is the mean energy of the middle 80% of its filled states, over all its element's atoms, and its marks are the means around their 10% and 90% points. Its count includes its share of the bonds, so a formally empty shell has one too.", "In our tests against measurement (in arXiv:1505.05245 and arXiv:2007.11150), r²SCAN put the d states of Zn and Cd 1.6 to 3.2 eV too high.", "Energies are from the Fermi level, and states are counted down to −12 eV, or −17 for Zn 3d and Si 3p. A shell may have gaps between its marks, so its centre is a mean and needn't be a level. Weight in a distant band can pull a mark far out, and the centre too.", "Densities of states are of both spins, and are converged to about 5%, except beside narrow peaks and in dips. Those at the Fermi level are averaged over about 0.1 eV, so beside a steep edge they take in its tail.", "The rest of the states lies in shells that aren't named, such as most elements' outer s, or in no orbital, as between the atoms. Most metals' empty p shells aren't projected on, so their neighbours' counts and shares take in part of that weight."], "values": {"filled_shells": {"Rh 4d": {"electrons_per_atom": 8.5, "centre_eV": -3.09, "lower_mark_eV": -6.0, "upper_mark_eV": -1.1}, "Zn 3d": {"electrons_per_atom": 10.0, "centre_eV": -7.14, "lower_mark_eV": -7.5, "upper_mark_eV": -6.4}, "Si 3p": {"electrons_per_atom": 2.8, "centre_eV": -4.49, "lower_mark_eV": -7.5, "upper_mark_eV": -1.0}}, "states_at_the_fermi_level_per_eV_per_atom": 0.45, "mean_states_per_eV_per_atom_in_ranges_from_the_fermi_level": {"−1.5 to 0 eV": 0.6, "−0.3 to 0 eV": 0.47, "0 to 0.3 eV": 0.35, "0 to 1.5 eV": 0.23}, "shares_at_the_fermi_level_percent": {"Rh 4d": 49, "Si 3p": 21, "Zn 3d": 1, "the rest": 30}, "states_at_the_fermi_level_per_eV_per_atom_of_its_element": {"Rh 4d": 0.51, "Zn 3d": 0.018, "Si 3p": 0.33}}, "structure": {"cell": {"a": 4.078, "c": 20.482}, "sites": [["Rh", "3a", 0, 0, 0], ["Rh", "6c", 0, 0, 0.261], ["Zn", "6c", 0, 0, 0.1341], ["Si", "6c", 0, 0, 0.3847]], "relaxed_in": "r²SCAN", "starting_structure": "a calculated one from the Alexandria database"}, "ground_state": {"method": "r²SCAN", "program": "our DFT code", "energy_above_hull_meV_per_atom": 72, "magnetic_order": "none"}, "notes_on_the_results": {"notes": ["Within 1.5 eV of the Fermi level the density of states, per eV and atom and averaged over about 0.1 eV, is highest (1.26) at the lower end of that range. Within 1.5 eV of the Fermi level it is lowest (0.14) at +1.20 eV."]}, "run_times": {"this_property": ["Our DFT code, r²SCAN single point with density of states (7 atoms, 10×10×10 k-mesh, 19×19×19 k-mesh for the density of states): 15 s on 16 vCPUs (AMD EPYC)."]}}